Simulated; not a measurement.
{"formula": "BaCaMgBi2", "space_group": "Cmc2_1", "property": "lattice thermal conductivity", "of": {"temperature_K": 300}, "method": {"name": "the phonons' Boltzmann equation with three-phonon, four-phonon and isotope scattering, and wave-like tunnelling between branches, on forces from r²SCAN+rVV10", "program": "The DFT code, phono3py 4.13 and FourPhonon 1.3, with our own scripts for the force constants", "known_error": "In our test of r²SCAN near 300 K on 44 crystals that are bonded in three dimensions, it lay typically 13% above single crystals' measured values and 50% above polycrystals', and one in ten was off by a factor of 2."}, "notes": ["Ca and Mg are ordered here on sites with like surroundings, over which a real sample may mix them at random. The conductivity is the ordered model's. Scattering by disorder is left out, so the disordered alloy's may be several times lower, above all where it mixes unlike masses.", "The conductivity is a mean over directions, for the perfect lattice as it is at 0 K, whether or not that survives to this temperature.", "The force constants were fitted to the forces in 142 randomly displaced supercells, with Born charges found by perturbation theory with r²SCAN.", "The strongest bonds set the cubic forces' share, which says little of a loosely held atom.", "The carriers' medians are weighted by the heat that each mode carries, and that of the free path needn't be the product of the other two. These medians follow whichever modes still carry the heat, so more scattering can raise them.", "Branches are counted from the lowest at each wavevector.", "The phonons' mesh has 810 wavevectors, and a listed mode's share of the heat is that of all its equivalent wavevectors together. The modes nearest Γ also stand for the longer waves that the mesh misses, so their shares, and those of the lowest frequencies, depend on the mesh.", "Tunnelling between branches is in the conductivity, and is left out of the shares of the heat and of the medians.", "An element's sites are numbered in the order in which the structure lists them.", "Wavevectors q are in the reciprocal axes of the conventional cell. After ≡ comes the shortest equivalent one.", "The vibrations are calculated without spin–orbit coupling, which can shift them with such heavy atoms.", "The remaining notes are on the crystal's structure and ground state.", "Without spin–orbit coupling, the gap in r²SCAN+rVV10 of a compound of Pb, Bi or Po can be far wider than the real one, as it is in PbTe and Bi₂Te₃.", "With spin–orbit coupling a gap in r²SCAN+rVV10 is usually too narrow, so it needn't be nearer the real one than the gap without."], "values": {"conductivity_W_per_m_K": 1.9, "conductivity_by_axis_W_per_m_K": {"a": 2.5, "b": 1.8, "c": 1.5}, "isotopically_pure_conductivity_W_per_m_K": 2.0, "conductivity_in_100_nm_grains_W_per_m_K": 1.4, "conductivity_by_axis_within_one_100_nm_grain_W_per_m_K": {"a": 1.8, "b": 1.2, "c": 1.1}, "frequency_below_which_heat_is_carried_in_100_nm_grains_cm-1": {"50%": 44, "90%": 86}, "percent_of_heat_by_the_lowest_three_branches_in_100_nm_grains": 52, "lattice_thermal_diffusivity_mm2_per_s": 1.7, "isochoric_heat_capacity_MJ_per_m3_K": 1.16, "heat_carriers": {"median_free_path_nm": 29, "median_speed_km_per_s": 1.6, "median_lifetime_ps": 19, "percent_of_heat_capacity_that_carries_half_the_heat": 1.5}, "frequency_below_which_heat_is_carried_cm-1": {"50%": 36, "90%": 78}, "percent_of_heat_by_frequency_cm-1": {"0 to 20": 24, "20 to 30": 18, "30 to 40": 14, "40 to 50": 15, "50 to 60": 10, "60 to 70": 5, "70 to 80": 5, "80 to 90": 3, "90 to 100": 1, "over 100": 5}, "percent_of_heat_by_branch": {"1": 20, "2": 17, "3": 26, "4": 10, "5": 4, "6": 3, "7 to 30": 20}, "modes_that_carry_the_most_heat": [{"branch": 3, "at": "q = (1/15, 0, 0)", "equivalent_wavevectors": 2, "frequency_cm-1": 16, "speed_km_per_s": 3.5, "lifetime_ps": 120, "percent_of_heat": 3.5}, {"branch": 1, "at": "q = (1/15, 1/3, 1/9)", "equivalent_wavevectors": 8, "frequency_cm-1": 16, "speed_km_per_s": 1.8, "lifetime_ps": 72, "percent_of_heat": 2.3}, {"branch": 3, "at": "q = (0, 1/3, 1/9)", "equivalent_wavevectors": 4, "frequency_cm-1": 22, "speed_km_per_s": 2.8, "lifetime_ps": 52, "percent_of_heat": 2.2}, {"branch": 3, "at": "q = (1/15, 1/3, 1/9)", "equivalent_wavevectors": 8, "frequency_cm-1": 30, "speed_km_per_s": 3.3, "lifetime_ps": 20, "percent_of_heat": 2.0}, {"branch": 3, "at": "q = (0, 1/3, 0)", "equivalent_wavevectors": 2, "frequency_cm-1": 19, "speed_km_per_s": 3.1, "lifetime_ps": 57, "percent_of_heat": 2.0}, {"branch": 3, "at": "q = (1/15, 0, 1/9)", "equivalent_wavevectors": 4, "frequency_cm-1": 22, "speed_km_per_s": 3.1, "lifetime_ps": 38, "percent_of_heat": 1.8}, {"branch": 2, "at": "q = (1/15, 1/3, 0)", "equivalent_wavevectors": 4, "frequency_cm-1": 13, "speed_km_per_s": 1.8, "lifetime_ps": 95, "percent_of_heat": 1.6}, {"branch": 3, "at": "q = (1/15, 1/3, 0)", "equivalent_wavevectors": 4, "frequency_cm-1": 27, "speed_km_per_s": 3.5, "lifetime_ps": 20, "percent_of_heat": 1.4}], "heat_capacity_weighted_anharmonic_linewidth_percent_of_frequency": 1.5, "cubic_forces_at_classical_thermal_displacements_percent_of_harmonic": 19, "four_phonon_percent_of_heat_carrying_phonons_scattering": 10, "tunnelling_percent_of_conductivity": 4}, "structure": {"cell": {"a": 4.859, "b": 18.966, "c": 7.509}, "sites": [["Ba", "4a", 0, 0.1978, 0], ["Ca", "4a", 0, 0.0195, 0.2917], ["Mg", "4a", 0, 0.4067, 0.1185], ["Bi", "4a", 0, 0.1655, 0.5151], ["Bi", "4a", 0, 0.4406, 0.5102]], "relaxed_in": "r²SCAN+rVV10", "starting_structure": "a calculated one from the Open Quantum Materials Database"}, "ground_state": {"method": "r²SCAN+rVV10", "program": "dft", "energy_above_hull_meV_per_atom": 0, "magnetic_order": "none"}, "notes_on_the_results": {"notes": ["The conductivity would be 14% higher without four-phonon scattering, and 2% lower in the relaxation-time approximation.", "Our own correction for the longest sound waves, which phono3py's mesh samples poorly, gives 10% of the conductivity.", "The grains' walls are taken to scatter every phonon. The conductivity in grains includes 0.08 W/(m K) of tunnelling, which was calculated again with the walls' scattering added to the modes' widths. The values by axis within one grain include tunnelling.", "Tunnelling isn't calculated again for the mean values without four-phonon scattering and with one isotope of each element, but is held at 0.07 W/(m K).", "By the fitted force constants, the lowest optical mode at Γ is 47 cm⁻¹, moving the atoms mostly along c, with 83% of its kinetic energy on Bi (79% on Bi1) and 14% on Ba; and the lowest mode of the waves that double the cell, at the zone-boundary point q = (1, 0, 0) ≡ (0, 1, 0), is 23 cm⁻¹, moving the atoms mostly along c, with 81% of its kinetic energy on Bi (48% on Bi2 and 33% on Bi1). Under 40 cm⁻¹ the fit can be off by tens of cm⁻¹, and can hide a weak instability. A mode can be low because its atoms are heavy, so these shares needn't show which atom is held most loosely.", "A separate calculation of its harmonic spectrum, by frozen waves, found no imaginary mode at its own wavevectors."]}, "run_times": {"this_property": ["Drawing of randomly displaced supercells: 1 s on 4 vCPUs (Intel Xeon).", "r²SCAN+rVV10 single point, 146 runs: from 12 s (30 atoms, 18 k-points) to 75 s (50 atoms, 40 k-points) on 16 vCPUs (AMD EPYC), summing to 64 min.", "r²SCAN DFPT permittivity and Born charges with their ground state (10 atoms, 144 k-points, 864-point k-mesh for the density and further k-points of its own for the field's response): 3.0 min on 16 vCPUs (AMD EPYC).", "phono3py and FourPhonon, phonon Boltzmann transport with three-phonon scattering and randomly sampled four-phonon processes, after a fit of force constants to given forces (10 atoms, 810 three-phonon q-points): 2.6 min on 16 vCPUs (Intel Xeon).", "Together these used 19 vCPU-hours."]}}